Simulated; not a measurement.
{"formula": "Ta5NbPt2", "space_group": "P-4m2", "property": "orbital make-up of the electronic states", "method": {"name": "r²SCAN, with Löwdin's projections of the states", "program": "our DFT code", "known_error": "In our tests on 61 crystals, our DFT code and VASP agreed within 0.05 eV on a centre and 1 point on a share nine times in ten, but another choice of orbitals often changes a share by 10 to 60% of itself, and typically moves a centre by 0.1 eV, or by 0.3 for an early metal's d and 0.7 for a metal's p."}, "notes": ["Our DFT code projects the states on free atoms' orbitals, made orthogonal by Löwdin's method, and our own script averages over energy, so counts and shares are approximate.", "A shell's centre is the mean energy of the middle 80% of its filled states, over all its element's atoms, and its marks are the means around their 10% and 90% points. Its count includes its share of the bonds, so a formally empty shell has one too.", "Energies are from the Fermi level, and states are counted down to −12 eV, or −17 for Ta 5d and Nb 4d. A shell may have gaps between its marks, so its centre is a mean and needn't be a level. Weight in a distant band can pull a mark far out, and the centre too.", "Densities of states are of both spins, and are converged to about 5%, except beside narrow peaks and in dips. Those at the Fermi level are averaged over about 0.1 eV, so beside a steep edge they take in its tail.", "The rest of the states lies in shells that aren't named, such as most elements' outer s, or in no orbital, as between the atoms. Most metals' empty p shells aren't projected on, so their neighbours' counts and shares take in part of that weight.", "These states are calculated without spin–orbit coupling, which would split Pt 5d and Ta 5d."], "structure": {"cell": {"a": 5.175, "c": 5.145}, "sites": [["Ta", "1a", 0, 0, 0], ["Ta", "4k", 0.2508, 0.5, 0.2532], ["Nb", "1d", 0, 0, 0.5], ["Pt", "2g", 0, 0.5, 0.7577]], "relaxed_in": "r²SCAN", "starting_structure": "a calculated one from the Open Quantum Materials Database"}, "values": {"filled_shells": {"Ta 5d": {"electrons_per_atom": 4.0, "centre_eV": -2.65, "lower_mark_eV": -5.6, "upper_mark_eV": -0.8}, "Nb 4d": {"electrons_per_atom": 4.3, "centre_eV": -2.5, "lower_mark_eV": -5.5, "upper_mark_eV": -0.5}, "Pt 5d": {"electrons_per_atom": 8.7, "centre_eV": -4.67, "lower_mark_eV": -5.7, "upper_mark_eV": -2.4}}, "states_at_the_fermi_level_per_eV_per_atom": 1.12, "mean_states_per_eV_per_atom_in_ranges_from_the_fermi_level": {"−1.5 to 0 eV": 0.64, "−0.3 to 0 eV": 0.64, "0 to 0.3 eV": 1.43, "0 to 1.5 eV": 0.82}, "shares_at_the_fermi_level_percent": {"Ta 5d": 63, "Nb 4d": 16, "Pt 5d": 12, "the rest": 9}, "states_at_the_fermi_level_per_eV_per_atom_of_its_element": {"Ta 5d": 1.13, "Nb 4d": 1.41, "Pt 5d": 0.54}}, "ground_state": {"method": "r²SCAN", "program": "our DFT code", "energy_above_hull_meV_per_atom": 0, "magnetic_order": "none"}, "notes_on_the_results": {"notes": ["Within 1.5 eV of the Fermi level the density of states, per eV and atom and averaged over about 0.1 eV, is highest (1.58) at +0.10 eV. It stays above half of that from −0.08 to +0.88 eV. Within 1.5 eV of the Fermi level it is lowest (0.24) at +1.45 eV."]}, "run_times": {"this_property": ["Our DFT code, r²SCAN single point with density of states (8 atoms, 7×7×7 k-mesh, 13×13×13 k-mesh for the density of states): 21 s on 16 vCPUs (AMD EPYC)."]}}